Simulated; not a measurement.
{"formula": "Cu4Au3In", "space_group": "Pmma", "property": "Bader charges", "method": {"name": "r²SCAN, with Bader's analysis of the density", "program": "our DFT code", "known_error": "In our tests on over 100 crystals, our DFT code's and VASP's mean charges of an element differed by 0.01 e in the median, and by about 0.3 e at most, in perchlorates, where our DFT code's match a calculation with all the electrons."}, "notes": ["Sites are numbered by element in the order of the structure's list, and are given only where an element's atoms differ by 0.05 e or more.", "A Bader charge is not an oxidation state: in a salt it's usually smaller, and in an alloy it also counts how the atoms share the space.", "Our own script averages the atoms' charges, and gives any maximum of the density on a bond between two like atoms of a non-metal or metalloid to those atoms.", "Electrons between the atoms, as in an electride, count as an atom's unless the density has a maximum there.", "The values leave out spin–orbit coupling."], "values": {"mean_charges_e": {"Cu": 0.22, "Au": -0.49, "In": 0.58}, "charges_of_unlike_sites_e": {"Au1": -0.56, "Au2": -0.37, "Au3": -0.56}, "mean_basin_volumes_Å3": {"Cu": 11.8, "Au": 18.8, "In": 15.9}}, "structure": {"cell": {"a": 8.98, "b": 5.749, "c": 4.627}, "sites": [["Cu", "4g", 0, 0.2434, 0], ["Cu", "4k", 0.25, 0.2433, 0.3742], ["Au", "2c", 0, 0, 0.5], ["Au", "2e", 0.25, 0, 0.8883], ["Au", "2f", 0.25, 0.5, 0.8918], ["In", "2d", 0, 0.5, 0.5]], "relaxed_in": "r²SCAN", "starting_structure": "a calculated one from the Alexandria database"}, "ground_state": {"method": "r²SCAN", "program": "our DFT code", "energy_above_hull_meV_per_atom": 44, "magnetic_order": "none"}, "run_times": {"this_property": ["Our DFT code, r²SCAN single point with Bader charges (16 atoms, 378 k-points): 34 s on 16 vCPUs (Intel Xeon)."]}}